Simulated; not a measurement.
{"film": "amorphous SiO₂", "guest": "Bi", "method": "Plane-wave PAW DFT in our DFT code, at Γ, in fixed periodic cells with one added atom of the guest. Many starts were proposed by a learned potential, and r²SCAN found every structure here, with a cutoff of 330 eV, coarse grids and a held total spin. Energies are single points at those structures, with a free spin and the program's search for lower electronic states, in r²SCAN, r²SCAN+rVV10 and PBEsol at 570 eV, and in HSE06 and DD-PBE0 at 510 eV. (The cutoffs are smooth, and the program's warnings quote their upper ends, 10% higher.) Another method may prefer another site, spin or path than r²SCAN's. DD-PBE0 is PBE0 with 1/ε∞ of exact exchange, here 0.47. A full shell with a wide gap was tested for a magnetic state only in r²SCAN. There is no spin–orbit coupling, and no thermal or zero-point term. A cell's highest filled and lowest empty Kohn–Sham levels are given where they lie at the guest, shifted for its images, which can put them outside the gap.", "cells": "The film is modelled by 6 periodic cells, with no surface, which were chosen from 12 for a low energy, a wide gap and few dangling bonds. First the learned potential PET-MAD-S 1.6 quenched them from the melt at a median rate of about 80 K/ps, with springs to keep hot anions from pairing. r²SCAN, in an earlier build of our DFT code, then aged each by keeping whichever of over 100 local disturbances lowered it, and r²SCAN+rVV10 relaxed it to zero stress. This record uses 4 of them.", "check_against_measurements": "We found no measured energy of solution or charge level to check these against. Ten ions' bonds in silica, two silicate glasses and As₂Se₃ were a mean of 3.7% from those in X-ray absorption, and mostly too long, which missed our mark of 3%. The measured ions have compensating charges nearby, which these lack, and six are in a glass of another composition.", "known_errors": "Cells scatter by a median 0.14 eV, and in 10 trials another seed's first search moved the stablest energy by a mean of 0.15 eV (each about 6% of a typical one), and at worst by 0.65 eV. In cells four times as large, 9 energies at charge +1 moved by a mean of 0.02 eV (about 1%), 16 at +2 by 0.10 eV (2%), and 10 at higher charges by 0.25 eV (5%), and at worst by 0.53 eV. About a tenth of charged sites have a potential that is centred away from the guest, and can be further off. VASP's r²SCAN, at the same structures, differed from 21 energies of solution by a mean of 0.04 eV (1.5%). A search twice as hard found a site over 0.1 eV lower for 16 of 81 charges, and ended that much higher for 3. Real films have rarer and deeper sites, and other defects, than a few small cells do, and their density may differ.", "film_alone": {"atoms_in_a_cell": {"O": 72, "Si": 36}, "density_g_per_cm3": 2.24, "r²SCAN_permittivity_at_Γ_as_a_median_of_three_cells": {"static": 3.82, "optical": 2.14}, "gap_at_Γ_eV": {"r²SCAN": 6.39, "r²SCAN+rVV10": 6.27, "PBEsol": 5.66, "HSE06": 7.5, "DD-PBE0": 10.58}}, "definitions": "An energy of solution is that of moving one atom from its own crystal (rhombohedral Bi, relaxed in each semilocal method on a dense mesh), or from the vacuum, to the lowest site found in a cell. Any electrons go to or from the middle of that method's gap. A real contact sets another Fermi level, and each eV higher adds the charge × 1 eV, so a negative energy needn't mean that the metal dissolves. A charge is the whole cell's, and needn't be the guest's oxidation state. Its images are corrected by Kumagai and Oba's scheme. Charges from −1 to +3 were tried. A learned potential relaxed over 100 starts in a cell, in its voids and its bonds, and at each charge r²SCAN relaxed the lowest few and some others. The guest replaces no atom, so a slow reaction with the film could end lower. A charge has values only if r²SCAN leaves no loose electron, hole or spin in the film in at least half of the cells, though the film's own bonds may take up or give a pair of electrons. A level under 0 or over the gap lies in a band. Two of the film's atoms count as bonded up to 0.33 Å over their covalent radii's sum, unless both are Si, Ge, B or P and they share two or more N, O or C neighbours. A bond is listed as broken or made only if their distance also changes by over 0.5 Å, and a metal's contacts with metals, Si or Ge aren't listed.", "stablest_charge_at_mid-gap": {"r²SCAN": "0", "r²SCAN+rVV10": "0", "PBEsol": "+1", "HSE06": "+1", "DD-PBE0": "+1"}, "its_mean_energy_of_solution_eV": {"from_its_crystal": {"r²SCAN": 2.33, "r²SCAN+rVV10": 2.2, "PBEsol": 2.94}, "from_the_free_atom": {"r²SCAN": 0.05, "r²SCAN+rVV10": -0.35, "PBEsol": 0.04, "HSE06": 0.24, "DD-PBE0": -0.03}}, "references'_moments_μB": {"the_free_atom": 3.0}, "mean_charge_levels_over_the_valence_edge_eV": {"r²SCAN": {"+3/+2": 0.52, "+2/+1": 1.58, "+1/0": 2.93, "0/−1": 5.42}, "r²SCAN+rVV10": {"+3/+2": 0.55, "+2/+1": 1.61, "+1/0": 2.93, "0/−1": 5.4}, "PBEsol": {"+3/+2": 0.5, "+2/+1": 1.59, "+1/0": 2.88, "0/−1": 4.58}, "HSE06": {"+3/+2": 1.33, "+2/+1": 2.39, "+1/0": 3.83, "0/−1": 6.23}, "DD-PBE0": {"+3/+2": 2.97, "+2/+1": 4.08, "+1/0": 5.63, "0/−1": 8.42}}, "methods_agree_on": {"the_stablest_charge": false, "the_sign_from_its_crystal": true, "the_sign_from_the_free_atom": false}, "by_charge": {"−1": {"mean_from_its_crystal_eV": {"r²SCAN": 4.56, "r²SCAN+rVV10": 4.46, "PBEsol": 4.74}, "mean_from_the_free_atom_eV": {"r²SCAN": 2.28, "r²SCAN+rVV10": 1.92, "PBEsol": 1.84, "HSE06": 2.8, "DD-PBE0": 3.44}, "r²SCAN_lowest_sites": {"cell 1": {"from_its_crystal_eV": 4.89, "charge_correction_in_that_eV": 0.46, "film's_bonds_changed": {"broken": {"Si–O": 1}}, "neighbours_Å": "O 2.21, Si 2.56", "guest's_Bader_charge_e": 0.2, "cell's_moment_μB": 0, "highest_filled_level": {"over_the_film's_valence_edge_eV": 5.68, "share_on_the_guest": 0.66}, "atoms_within_3.6_Å_of_the_guest_xyz": "O -1.30 1.48 1.01; Si -1.96 -1.64 -0.12; Si -1.72 2.64 0.02; O -1.02 -2.95 -0.42; O 1.83 2.54 0.70; O -2.47 2.21 -1.34; O -0.43 3.54 -0.43"}, "cell 2": {"from_its_crystal_eV": 4.36, "charge_correction_in_that_eV": 0.41, "film's_bonds_changed": "none", "neighbours_Å": "Si 2.72", "guest's_Bader_charge_e": -0.06, "cell's_moment_μB": 2.0, "guest's_Hirshfeld_moment_μB": 1.67, "highest_filled_level": {"over_the_film's_valence_edge_eV": 4.43, "share_on_the_guest": 0.76}, "lowest_empty_level": {"over_the_film's_valence_edge_eV": 6.16, "share_on_the_guest": 0.69}, "atoms_within_3.6_Å_of_the_guest_xyz": "Si -0.21 -1.63 -2.17; O -1.20 -2.64 -1.14; O 0.91 -0.62 -3.04"}, "cell 3": {"from_its_crystal_eV": 4.53, "charge_correction_in_that_eV": 0.42, "film's_bonds_changed": {"broken": {"Si–O": 1}}, "neighbours_Å": "O 2.20, Si 2.56", "guest's_Bader_charge_e": 0.24, "cell's_moment_μB": 0, "highest_filled_level": {"over_the_film's_valence_edge_eV": 5.69, "share_on_the_guest": 0.67}, "atoms_within_3.6_Å_of_the_guest_xyz": "O -0.62 0.64 -2.01; Si -2.42 -0.73 0.37; O 3.02 0.92 0.99; Si -1.75 1.65 -2.39; O -2.54 -2.00 1.44; O -3.18 -1.29 -1.00"}, "cell 4": {"from_its_crystal_eV": 4.45, "charge_correction_in_that_eV": 0.42, "film's_bonds_changed": "none", "neighbours_Å": "Si 2.76", "guest's_Bader_charge_e": -0.18, "cell's_moment_μB": 2.0, "guest's_Hirshfeld_moment_μB": 1.72, "highest_filled_level": {"over_the_film's_valence_edge_eV": 4.76, "share_on_the_guest": 0.78}, "lowest_empty_level": {"over_the_film's_valence_edge_eV": 6.75, "share_on_the_guest": 0.69}, "atoms_within_3.6_Å_of_the_guest_xyz": "Si 1.10 2.49 -0.47; O 0.19 3.03 0.88; O 0.14 2.72 -1.80; O 2.64 1.78 -0.76; O 2.02 -1.48 2.41"}}}, "0": {"mean_from_its_crystal_eV": {"r²SCAN": 2.33, "r²SCAN+rVV10": 2.2, "PBEsol": 2.99}, "mean_from_the_free_atom_eV": {"r²SCAN": 0.05, "r²SCAN+rVV10": -0.35, "PBEsol": 0.09, "HSE06": 0.32, "DD-PBE0": 0.31}, "r²SCAN_lowest_sites": {"cell 1": {"from_its_crystal_eV": 2.56, "film's_bonds_changed": "none", "neighbours_Å": "none (the nearest is O at 3.14)", "guest's_Bader_charge_e": 0.13, "cell's_moment_μB": 3.0, "guest's_Hirshfeld_moment_μB": 2.42, "highest_filled_level": {"over_the_film's_valence_edge_eV": 3.69, "share_on_the_guest": 0.72}, "lowest_empty_level": {"over_the_film's_valence_edge_eV": 5.66, "share_on_the_guest": 0.71}, "atoms_within_3.6_Å_of_the_guest_xyz": "O 2.32 2.07 -0.49; O -2.79 -0.61 -1.40; O 2.20 1.57 2.04; O 0.23 -2.81 2.02; O -2.64 0.98 2.24"}, "cell 2": {"from_its_crystal_eV": 2.18, "film's_bonds_changed": "none", "neighbours_Å": "none (the nearest is O at 3.58)", "guest's_Bader_charge_e": 0.11, "cell's_moment_μB": 3.0, "guest's_Hirshfeld_moment_μB": 2.55, "highest_filled_level": {"over_the_film's_valence_edge_eV": 3.06, "share_on_the_guest": 0.8}, "lowest_empty_level": {"over_the_film's_valence_edge_eV": 5.39, "share_on_the_guest": 0.74}, "atoms_within_3.6_Å_of_the_guest_xyz": "O -1.36 3.30 -0.28"}, "cell 3": {"from_its_crystal_eV": 2.41, "film's_bonds_changed": "none", "neighbours_Å": "none (the nearest is O at 3.30)", "guest's_Bader_charge_e": 0.14, "cell's_moment_μB": 3.0, "guest's_Hirshfeld_moment_μB": 2.44, "highest_filled_level": {"over_the_film's_valence_edge_eV": 3.39, "share_on_the_guest": 0.74}, "lowest_empty_level": {"over_the_film's_valence_edge_eV": 5.5, "share_on_the_guest": 0.72}, "atoms_within_3.6_Å_of_the_guest_xyz": "O -1.36 0.99 -2.84; O 2.44 2.00 -1.00; O -1.96 -0.21 2.79; O 1.16 -0.57 3.16"}, "cell 4": {"from_its_crystal_eV": 2.17, "film's_bonds_changed": "none", "neighbours_Å": "none (the nearest is O at 3.67)", "guest's_Bader_charge_e": 0.09, "cell's_moment_μB": 3.0, "guest's_Hirshfeld_moment_μB": 2.65, "highest_filled_level": {"over_the_film's_valence_edge_eV": 3.1, "share_on_the_guest": 0.83}, "lowest_empty_level": {"over_the_film's_valence_edge_eV": 5.55, "share_on_the_guest": 0.78}}}}, "+1": {"mean_from_its_crystal_eV": {"r²SCAN": 2.6, "r²SCAN+rVV10": 2.4, "PBEsol": 2.94}, "mean_from_the_free_atom_eV": {"r²SCAN": 0.32, "r²SCAN+rVV10": -0.14, "PBEsol": 0.04, "HSE06": 0.24, "DD-PBE0": -0.03}, "r²SCAN_lowest_sites": {"cell 1": {"from_its_crystal_eV": 2.56, "charge_correction_in_that_eV": 0.42, "film's_bonds_changed": "none", "neighbours_Å": "O 2.60, O 2.62", "guest's_Bader_charge_e": 0.86, "cell's_moment_μB": 2.0, "guest's_Hirshfeld_moment_μB": 1.68, "highest_filled_level": {"over_the_film's_valence_edge_eV": 1.3, "share_on_the_guest": 0.77}, "lowest_empty_level": {"over_the_film's_valence_edge_eV": 3.43, "share_on_the_guest": 0.73}, "atoms_within_3.6_Å_of_the_guest_xyz": "O 2.53 0.55 -0.30; O -2.62 0.06 0.02; O -2.07 -0.38 2.46; O -2.19 -2.13 -1.22; O 2.58 0.02 2.16; O 0.08 3.36 0.25; Si -3.10 -0.82 -1.30; Si 3.10 1.17 1.16; O 2.08 -0.10 -2.87; Si 2.94 0.82 -1.87"}, "cell 2": {"from_its_crystal_eV": 2.74, "charge_correction_in_that_eV": 0.4, "film's_bonds_changed": "none", "neighbours_Å": "O 2.46, O 2.46", "guest's_Bader_charge_e": 0.85, "cell's_moment_μB": 2.0, "guest's_Hirshfeld_moment_μB": 1.6, "highest_filled_level": {"over_the_film's_valence_edge_eV": 1.5, "share_on_the_guest": 0.71}, "lowest_empty_level": {"over_the_film's_valence_edge_eV": 3.37, "share_on_the_guest": 0.73}, "atoms_within_3.6_Å_of_the_guest_xyz": "O 2.00 -1.33 -0.50; O -1.81 1.67 0.00; O 0.08 -2.82 -1.37; O -2.87 -0.24 -1.38; O 0.22 3.25 -0.47; Si 3.19 -1.00 0.64; Si -1.17 3.18 0.29; O 3.27 0.61 0.76; Si -2.95 1.32 -1.14; Si 1.69 -2.75 -1.30"}, "cell 3": {"from_its_crystal_eV": 2.56, "charge_correction_in_that_eV": 0.4, "film's_bonds_changed": "none", "neighbours_Å": "O 2.46, O 2.53", "guest's_Bader_charge_e": 0.85, "cell's_moment_μB": 2.0, "guest's_Hirshfeld_moment_μB": 1.67, "highest_filled_level": {"over_the_film's_valence_edge_eV": 1.37, "share_on_the_guest": 0.74}, "lowest_empty_level": {"over_the_film's_valence_edge_eV": 3.39, "share_on_the_guest": 0.77}, "atoms_within_3.6_Å_of_the_guest_xyz": "O -2.25 0.84 0.53; O 1.93 -0.71 -1.48; O 0.03 -0.71 -3.17; O 2.63 -2.02 0.52; Si 3.23 -0.94 -0.50; Si -2.81 1.93 -0.63; O -1.66 2.76 -1.42; Si 1.47 -1.40 -2.89; O 3.49 0.54 0.07"}, "cell 4": {"from_its_crystal_eV": 2.52, "charge_correction_in_that_eV": 0.39, "film's_bonds_changed": "none", "neighbours_Å": "O 2.45", "guest's_Bader_charge_e": 0.86, "cell's_moment_μB": 2.0, "guest's_Hirshfeld_moment_μB": 1.68, "highest_filled_level": {"over_the_film's_valence_edge_eV": 1.15, "share_on_the_guest": 0.75}, "lowest_empty_level": {"over_the_film's_valence_edge_eV": 3.19, "share_on_the_guest": 0.77}, "atoms_within_3.6_Å_of_the_guest_xyz": "O -2.41 0.33 -0.25; O 2.78 0.16 -0.07; O 2.28 -1.61 1.66; O 2.17 1.43 -2.23; Si -2.94 1.87 0.09; O -2.33 2.11 1.54"}}}, "+2": {"mean_from_its_crystal_eV": {"r²SCAN": 4.21, "r²SCAN+rVV10": 3.93, "PBEsol": 4.18}, "mean_from_the_free_atom_eV": {"r²SCAN": 1.93, "r²SCAN+rVV10": 1.38, "PBEsol": 1.28, "HSE06": 1.6, "DD-PBE0": 1.17}, "r²SCAN_lowest_sites": {"cell 1": {"from_its_crystal_eV": 4.1, "charge_correction_in_that_eV": 1.53, "film's_bonds_changed": "none", "neighbours_Å": "O 2.42, O 2.44, O 2.58, O 2.73", "guest's_Bader_charge_e": 1.52, "cell's_moment_μB": 1.0, "guest's_Hirshfeld_moment_μB": 0.76, "highest_filled_level": {"over_the_film's_valence_edge_eV": 0.09, "share_on_the_guest": 0.67}, "lowest_empty_level": {"over_the_film's_valence_edge_eV": 1.89, "share_on_the_guest": 0.66}, "atoms_within_3.6_Å_of_the_guest_xyz": "O 1.65 -1.54 -0.87; O 0.05 -1.64 1.80; O 1.80 1.47 -1.14; O -2.37 1.14 -0.72; O -1.25 0.29 2.61; O 3.15 -0.05 0.49; Si -1.32 -1.32 2.73; O 0.04 1.39 -3.02; O -1.79 2.47 1.40; Si 2.96 -1.61 0.19; Si 3.16 1.44 -0.17; Si 1.09 -2.86 -1.76; O -0.25 -3.39 -1.06"}, "cell 2": {"from_its_crystal_eV": 4.27, "charge_correction_in_that_eV": 1.67, "film's_bonds_changed": "none", "neighbours_Å": "O 2.31, O 2.45, O 2.62", "guest's_Bader_charge_e": 1.51, "cell's_moment_μB": 1.0, "guest's_Hirshfeld_moment_μB": 0.85, "highest_filled_level": {"over_the_film's_valence_edge_eV": -0.71, "share_on_the_guest": 0.77}, "lowest_empty_level": {"over_the_film's_valence_edge_eV": 1.22, "share_on_the_guest": 0.76}, "atoms_within_3.6_Å_of_the_guest_xyz": "O -1.40 -1.26 1.34; O 1.38 -0.02 2.02; O -1.98 -0.39 -1.66; O 1.95 0.91 -2.02; O -0.40 1.39 -2.84; O 3.11 0.75 0.37; Si 2.98 -0.33 1.55; Si -2.17 -2.60 0.61; Si -1.47 0.21 -3.15; O -0.75 0.10 3.46; Si -2.01 -0.69 2.85; O 3.02 -1.73 0.78; O -1.30 -3.30 -0.54"}, "cell 3": {"from_its_crystal_eV": 4.4, "charge_correction_in_that_eV": 1.65, "film's_bonds_changed": "none", "neighbours_Å": "O 2.35, O 2.44, O 2.61, O 2.71", "guest's_Bader_charge_e": 1.52, "cell's_moment_μB": 1.0, "guest's_Hirshfeld_moment_μB": 0.8, "highest_filled_level": {"over_the_film's_valence_edge_eV": -0.37, "share_on_the_guest": 0.71}, "lowest_empty_level": {"over_the_film's_valence_edge_eV": 1.47, "share_on_the_guest": 0.71}, "atoms_within_3.6_Å_of_the_guest_xyz": "O 1.91 -0.23 -1.35; O -0.16 -2.43 0.02; O -0.99 2.40 -0.29; O -1.86 0.98 1.70; O 0.88 2.10 -1.74; Si -2.32 2.18 0.64; Si 2.26 1.32 -1.99; O 1.86 -2.32 1.51; Si 1.31 -3.20 0.31; Si -0.26 3.24 -1.53"}, "cell 4": {"from_its_crystal_eV": 4.06, "charge_correction_in_that_eV": 1.58, "film's_bonds_changed": "none", "neighbours_Å": "O 2.40, O 2.48, O 2.73", "guest's_Bader_charge_e": 1.52, "cell's_moment_μB": 1.0, "guest's_Hirshfeld_moment_μB": 0.79, "highest_filled_level": {"over_the_film's_valence_edge_eV": -0.02, "share_on_the_guest": 0.69}, "lowest_empty_level": {"over_the_film's_valence_edge_eV": 1.8, "share_on_the_guest": 0.68}, "atoms_within_3.6_Å_of_the_guest_xyz": "O 2.28 0.38 0.65; O 0.66 1.74 -1.64; O 1.32 -1.70 1.68; O -1.88 1.32 -1.64; O -2.70 -0.73 -0.47; O -1.30 -0.68 2.56; O -0.25 -3.13 0.13; Si -0.79 2.49 -2.01; Si 2.63 -0.71 1.91; O 0.41 2.92 1.57; Si 0.47 -3.16 1.60; Si -3.11 0.20 -1.77"}}}, "+3": {"mean_from_its_crystal_eV": {"r²SCAN": 6.88, "r²SCAN+rVV10": 6.52, "PBEsol": 6.52}, "mean_from_the_free_atom_eV": {"r²SCAN": 4.6, "r²SCAN+rVV10": 3.97, "PBEsol": 3.61, "HSE06": 4.02, "DD-PBE0": 3.49}, "r²SCAN_lowest_sites": {"cell 1": {"from_its_crystal_eV": 6.46, "charge_correction_in_that_eV": 3.38, "film's_bonds_changed": {"broken": {"Si–O": 1}, "made": {"Si–O": 1}}, "neighbours_Å": "O 2.02, O 2.38, O 2.40, O 2.54, O 2.55", "guest's_Bader_charge_e": 2.13, "cell's_moment_μB": 0, "lowest_empty_level": {"over_the_film's_valence_edge_eV": 1.72, "share_on_the_guest": 0.54}, "atoms_within_3.6_Å_of_the_guest_xyz": "O -0.10 -1.84 -0.83; O 2.35 -0.38 -0.10; O 1.10 -0.76 1.99; O 0.26 1.37 -2.12; O -1.36 -0.69 2.04; O 0.63 2.81 -0.09; O -2.88 -1.26 0.11; Si 2.65 -0.98 1.43; Si -0.13 -0.79 3.14; Si -0.10 2.88 -1.54; O -2.22 -0.81 -2.33; O 2.33 -0.13 -2.64; Si -2.97 -0.92 1.71; Si 1.08 0.59 -3.37"}, "cell 2": {"from_its_crystal_eV": 6.53, "charge_correction_in_that_eV": 3.48, "film's_bonds_changed": {"broken": {"Si–O": 1}, "made": {"Si–O": 1}}, "neighbours_Å": "O 2.03, O 2.33, O 2.48, O 2.58, O 2.58", "guest's_Bader_charge_e": 2.09, "cell's_moment_μB": 0, "lowest_empty_level": {"over_the_film's_valence_edge_eV": 0.99, "share_on_the_guest": 0.57}, "atoms_within_3.6_Å_of_the_guest_xyz": "O 0.21 -1.64 1.18; O 1.75 -0.16 -1.53; O 1.34 0.97 1.84; O -0.30 2.48 0.66; O -0.05 -1.89 -1.77; Si 0.90 -0.97 -2.77; Si 0.37 2.33 2.17; Si -0.26 -2.11 2.65; O -0.12 0.03 -3.47; O -2.74 -2.15 -0.27"}, "cell 3": {"from_its_crystal_eV": 7.37, "charge_correction_in_that_eV": 3.55, "film's_bonds_changed": "none", "neighbours_Å": "O 2.26, O 2.30, O 2.34, O 2.66, O 2.69", "guest's_Bader_charge_e": 2.13, "cell's_moment_μB": 0, "lowest_empty_level": {"over_the_film's_valence_edge_eV": 0.39, "share_on_the_guest": 0.59}, "atoms_within_3.6_Å_of_the_guest_xyz": "O -1.87 0.69 -1.07; O -0.73 -2.08 -0.66; O -0.76 0.99 1.98; O -0.04 -1.32 2.31; O 0.02 2.68 0.19; O 0.02 0.83 -2.68; O -2.86 -1.20 0.23; Si -1.41 1.58 -2.44; Si -0.58 2.67 1.75; O 1.52 -2.18 -1.95; Si -0.53 -0.10 3.30; Si -2.12 -2.66 0.14; Si -3.19 -0.40 -1.18; Si 0.04 -2.85 -1.95"}, "cell 4": {"from_its_crystal_eV": 7.17, "charge_correction_in_that_eV": 3.52, "film's_bonds_changed": "none", "neighbours_Å": "O 2.27, O 2.31, O 2.35, O 2.54", "guest's_Bader_charge_e": 2.13, "cell's_moment_μB": 0, "lowest_empty_level": {"over_the_film's_valence_edge_eV": 0.58, "share_on_the_guest": 0.56}, "atoms_within_3.6_Å_of_the_guest_xyz": "O -0.48 -1.04 1.96; O -1.83 -1.01 -0.98; O -1.12 1.65 1.23; O -1.00 1.02 -2.10; O 1.26 2.51 0.96; O 3.11 0.05 0.05; Si 0.16 2.30 2.12; O 1.55 1.43 -2.32; O 0.72 1.01 2.95; O 2.19 -2.07 1.16; Si -2.24 -0.10 -2.37; Si 0.14 2.16 -2.64; Si 0.08 -0.38 3.46; O 0.60 -3.41 -0.49; O -3.37 0.98 0.28; Si -1.17 -2.60 2.18"}}}}, "run_times": ["the guest's starting places, by geometry alone, 4 runs: 11 to 13 s each on 4 vCPUs (AMD EPYC).", "relaxations with a learned potential, and not DFT, 40 runs (109 atoms): 4 to 30 s each on one shared H100.", "relaxations at each charge, in r²SCAN at the searches' cutoff, in our DFT code, 4 runs (109 atoms): 3,545 to 5,036 s each on 8 vCPUs (AMD EPYC).", "single points in r²SCAN, then r²SCAN+rVV10, then PBEsol, with the search for lower states, in our DFT code, 24 runs (108 to 109 atoms): 39 to 454 s each on 8 vCPUs (AMD EPYC).", "single points in HSE06, then DD-PBE0, with the search for lower states, in our DFT code, 24 runs (108 to 109 atoms): 13 to 39 s each on one H200.", "relaxations of the film with the guest taken out, in r²SCAN at the searches' cutoff, in our DFT code, 4 runs (108 atoms): 223 to 396 s each on 4 vCPUs (AMD EPYC).", "the free atom in r²SCAN, in our DFT code (1 atoms): 50 s on 8 vCPUs (AMD EPYC).", "the free atom in r²SCAN+rVV10, in our DFT code (1 atoms): 84 s on 8 vCPUs (AMD EPYC).", "the free atom in PBEsol, in our DFT code (1 atoms): 26 s on 8 vCPUs (AMD EPYC).", "the free atom in HSE06, in our DFT code (1 atoms): 40 s on 8 vCPUs (AMD EPYC).", "the free atom in DD-PBE0, in our DFT code (1 atoms): 46 s on 8 vCPUs (AMD EPYC).", "the guest's own crystal, relaxed in r²SCAN, in our DFT code (2 atoms): 26 s on 8 vCPUs (AMD EPYC).", "the guest's own crystal, relaxed in r²SCAN+rVV10, in our DFT code (2 atoms): 35 s on 8 vCPUs (AMD EPYC).", "the guest's own crystal, relaxed in PBEsol, in our DFT code (2 atoms): 16 s on 8 vCPUs (AMD EPYC)."]}